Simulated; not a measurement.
{"material": "amorphous SiO₂/largely crystalline HfO₂ with an oxide layer of 50% Li and 50% Nb", "family": "dipole layers between amorphous silica and largely crystalline hafnia", "design": {"dopant": "Li", "codopant": "Nb", "share": 50}, "added_cations_1e14_per_cm2": {"Li": 3.63, "Nb": 3.63}, "method": "Learned potentials made this structure. NEP89 quenched the two films, and PET-MAD relaxed them, and then, with every mass set to 25 u, melted the middle of the stack at 5000 K, held it at 3200 K for 4.5 ps, cooled it to 1400 K in 9 ps and then to 100 K, and relaxed it. r²SCAN at 500 eV (PAW, Γ point, dipole correction) then relaxed it for up to 12 steps, towards 0.12 eV/Å. Atoms tagged 0 stayed where the potentials put them, and those tagged 2 moved as one body. The undoped stacks' and crystalline oxides' values were calculated beforehand in the DFT code, with the same PAW files. A threshold shift is the vacuum step of a blank, which is the same stack with a layer of HfO₂, less this stack's.", "check_against_measurements": "This method missed its check: for six elements, differences between mean shifts were 0.32 V off, where 0.25 was allowed and predicting no change gives 0.44. That supports a large change's direction, and not its size. The other quantities are unchecked. No measured shift was compared for Li. No measured shift was compared for Nb.", "limits": "There is no silicon channel, gate metal or fixed charge, and the layer was put at the interface by hand. The potentials have no explicit long-range electrostatics. PET-MAD's energies favour large dipoles more than r²SCAN's do, so it probably exaggerates differences between layers. The slab's free faces can set its gap. The melt's height is fixed by an assumed volume for each oxide, which the added thickness mostly repeats.", "note": "This is one small glass. Its step scatters from glass to glass by 0.6 to 1.2 V, depending on the layer, so only the mean of many is a prediction. A state's shares are as the DFT code divides it among the atoms, and another division would give other shares.", "zero_of_the_shifts": "The blank only adds HfO₂ to HfO₂, which should shift nothing, yet its vacuum step lies 0.26 ± 0.05 V from that of the stack with no layer, for an unknown cause. So the zero of these shifts is unsure by about that much, and those from the blank were mostly more negative than the measured ones.", "threshold_shift_of_all_cells_V": {"mean": -0.575, "standard_error": 0.079, "cells": 125, "mean_from_the_stack_with_no_layer": -0.315}, "r2SCAN": {"vacuum_step_hafnia_less_silica_eV": -1.447, "slab_gap_eV": 3.159, "highest_filled_state_shares": {"Si": 0.05, "O": 0.93, "Hf": 0.0, "Li": 0.02, "Nb": 0.0}, "lowest_empty_state_shares": {"Si": 0.01, "O": 0.3, "Hf": 0.07, "Li": 0.01, "Nb": 0.61}, "threshold_shift_V": 0.206, "largest_force_left_eV_per_angstrom": 0.103, "dopants": {"Li": {"effective_coordination_number": 3.08, "oxygen_bond_angstrom": 1.974, "share_of_its_oxygens_on_Si": 0.31, "share_of_its_oxygens_on_Hf": 0.46}, "Nb": {"effective_coordination_number": 4.88, "oxygen_bond_angstrom": 1.94, "share_of_its_oxygens_on_Si": 0.37, "share_of_its_oxygens_on_Hf": 0.47}}, "Si_O_Si_bridges": 43, "oxygens_on_one_Si": 10, "O_O_bonds": 0}, "structure_from_the_learned_potentials": {"cell_angstrom": [10.5, 10.5, 29.0], "elements": "Si Si O O O O Si Si O Si Si Si O O Si O O O O O Si Si Si O Si Si O O Si Si O Si O O O O O Si Si O O O O O O O O O O O Si O Si O O O Si O O O Si O O O O O O O O Si Si O O O O O Hf Hf Hf O O O Hf O O O O O Hf O Hf O Hf O O O O Hf O O Hf O Hf Hf Hf O O Hf Hf O Hf O O O O O Hf O O O O O Hf Hf Hf O Hf O Hf O O O O O O Hf O O O O O Hf O Hf Li O Nb O Li O O O O Li O O Li Nb O O Nb O O Nb", "tags": "11101110100010000010101010011111000100001110011001001010010111100110010111211111121212222121212112221222111211222212111221212112221111222222112111111111111111111111", "positions_angstrom": [[2.972, 0.816, 12.467], [8.103, 1.04, 9.397], [1.974, 5.754, 9.812], [2.651, 1.291, 7.442], [3.774, 10.05, 13.112], [8.291, 8.196, 13.105], [4.247, 8.602, 12.529], [8.625, 1.405, 6.333], [6.691, 6.3, 12.253], [2.862, 2.906, 7.373], [1.826, 6.92, 8.726], [10.411, 3.842, 6.283], [5.396, 4.129, 13.284], [6.499, 3.457, 7.606], [7.624, 4.631, 7.65], [4.256, 3.054, 6.451], [7.015, 5.874, 6.826], [8.949, 10.359, 5.91], [5.858, 8.75, 12.476], [7.37, 8.236, 5.784], [9.422, 0.839, 12.11], [3.783, 0.12, 7.48], [2.626, 4.315, 10.18], [3.461, 9.398, 6.449], [7.112, 7.842, 12.035], [7.291, 8.768, 8.991], [8.755, 1.414, 7.976], [7.724, 4.817, 14.199], [8.685, 4.248, 15.367], [8.005, 3.717, 10.267], [10.148, 2.307, 12.44], [3.868, 3.829, 12.741], [2.096, 7.242, 5.579], [6.136, 8.044, 8.101], [7.091, 1.838, 5.847], [2.775, 4.454, 13.732], [9.135, 4.276, 7.196], [0.604, 6.722, 6.067], [6.324, 7.329, 6.637], [3.176, 3.6, 8.831], [3.955, 2.154, 12.416], [1.836, 1.297, 13.485], [7.229, 2.304, 9.935], [7.843, 4.937, 9.214], [9.776, 2.42, 5.701], [7.486, 8.083, 10.46], [1.637, 8.404, 9.471], [1.421, 3.504, 6.866], [3.222, 7.095, 7.902], [7.982, 0.769, 12.946], [3.409, 7.758, 6.424], [8.639, 8.682, 8.032], [6.789, 4.842, 12.903], [4.869, 7.239, 5.915], [3.701, 8.428, 11.021], [10.0, 7.893, 5.802], [8.78, 8.806, 6.383], [2.393, 0.205, 11.036], [7.026, 10.352, 9.238], [7.427, 3.881, 11.766], [0.023, 3.648, 11.474], [1.426, 5.945, 16.455], [1.532, 3.374, 10.913], [5.224, 0.85, 7.255], [3.758, 9.966, 8.941], [10.22, 5.031, 12.104], [3.838, 4.488, 11.233], [0.204, 5.249, 5.446], [0.657, 6.54, 7.684], [2.794, 9.397, 10.107], [5.748, 2.313, 6.734], [9.205, 0.642, 10.511], [1.412, 4.128, 18.132], [6.372, 2.324, 19.833], [8.007, 2.388, 23.548], [6.102, 7.63, 17.748], [7.444, 6.042, 18.074], [5.045, 3.961, 19.394], [4.866, 7.592, 19.44], [1.036, 9.349, 19.912], [3.878, 5.669, 19.39], [2.757, 5.892, 23.542], [10.116, 7.672, 19.425], [10.448, 2.391, 23.491], [3.76, 9.335, 19.741], [8.009, 5.886, 23.543], [2.75, 9.392, 23.546], [10.402, 7.643, 21.535], [9.153, 7.64, 23.121], [8.703, 7.727, 17.669], [6.566, 9.388, 22.021], [1.053, 2.303, 19.866], [9.154, 0.637, 23.123], [0.974, 6.025, 19.924], [7.68, 4.134, 21.732], [3.48, 0.477, 17.862], [8.78, 0.573, 17.777], [3.9, 0.639, 23.121], [5.153, 0.638, 21.536], [7.682, 0.635, 21.735], [2.339, 2.226, 18.126], [5.153, 7.637, 21.534], [3.901, 7.64, 23.118], [3.903, 4.14, 23.123], [10.096, 0.678, 19.406], [6.237, 0.654, 17.842], [9.061, 5.75, 19.24], [1.317, 5.892, 22.015], [7.515, 9.45, 17.976], [6.362, 6.012, 19.857], [6.567, 5.886, 22.02], [7.681, 7.639, 21.733], [5.153, 4.138, 21.538], [10.404, 0.639, 21.535], [9.902, 1.032, 15.051], [10.45, 5.892, 23.488], [10.304, 7.128, 16.142], [7.558, 9.684, 15.72], [0.958, 0.509, 17.951], [2.431, 7.643, 21.727], [2.432, 0.642, 21.73], [6.297, 9.34, 19.754], [6.566, 2.385, 22.021], [7.527, 2.272, 17.938], [1.314, 9.392, 22.016], [9.127, 2.66, 19.14], [4.908, 0.568, 19.4], [10.445, 9.392, 23.491], [1.317, 2.391, 22.018], [2.756, 2.392, 23.547], [3.9, 5.857, 16.065], [8.974, 9.396, 19.575], [8.82, 5.579, 16.363], [8.062, 3.014, 16.18], [5.192, 9.388, 23.489], [9.154, 4.136, 23.119], [5.198, 2.388, 23.495], [5.199, 5.892, 23.494], [8.002, 9.388, 23.554], [2.432, 4.141, 21.732], [3.828, 3.772, 17.675], [10.471, 4.242, 19.483], [10.403, 4.137, 21.533], [2.299, 9.332, 18.292], [4.449, 7.721, 16.403], [10.164, 10.111, 12.802], [2.899, 5.494, 17.617], [3.337, 7.557, 18.008], [10.249, 0.031, 16.548], [3.759, 7.273, 13.301], [10.023, 8.935, 15.344], [0.681, 6.798, 14.284], [3.81, 2.306, 19.651], [10.162, 6.655, 12.737], [1.741, 2.301, 16.128], [2.709, 8.166, 15.528], [6.521, 1.912, 12.301], [8.719, 9.763, 14.255], [6.572, 4.195, 17.991], [0.689, 8.056, 17.754], [2.547, 6.594, 14.672], [10.162, 3.882, 14.835], [9.563, 3.355, 10.183], [0.683, 2.254, 14.648]]}, "structure_after_r2SCAN": {"cell_angstrom": [10.5, 10.5, 29.0], "elements": "Si Si O O O O Si Si O Si Si Si O O Si O O O O O Si Si Si O Si Si O O Si Si O Si O O O O O Si Si O O O O O O O O O O O Si O Si O O O Si O O O Si O O O O O O O O Si Si O O O O O Hf Hf Hf O O O Hf O O O O O Hf O Hf O Hf O O O O Hf O O Hf O Hf Hf Hf O O Hf Hf O Hf O O O O O Hf O O O O O Hf Hf Hf O Hf O Hf O O O O O O Hf O O O O O Hf O Hf Li O Nb O Li O O O O Li O O Li Nb O O Nb O O Nb", "tags": "11101110100010000010101010011111000100001110011001001010010111100110010111211111121212222121212112221222111211222212111221212112221111222222112111111111111111111111", "positions_angstrom": [[3.096, 0.774, 12.419], [8.117, 1.027, 9.394], [1.991, 5.753, 9.816], [2.651, 1.291, 7.442], [3.899, 10.01, 13.066], [8.426, 8.152, 13.051], [4.362, 8.561, 12.474], [8.625, 1.405, 6.333], [6.818, 6.254, 12.268], [2.862, 2.906, 7.373], [1.826, 6.92, 8.726], [10.411, 3.842, 6.283], [5.513, 4.077, 13.228], [6.499, 3.457, 7.606], [7.624, 4.631, 7.65], [4.256, 3.054, 6.451], [7.015, 5.874, 6.826], [8.949, 10.359, 5.91], [5.97, 8.705, 12.435], [7.37, 8.236, 5.784], [9.521, 0.785, 12.081], [3.783, 0.12, 7.48], [2.661, 4.321, 10.18], [3.461, 9.398, 6.449], [7.226, 7.794, 12.011], [7.291, 8.768, 8.991], [8.755, 1.414, 7.976], [7.836, 4.684, 14.196], [8.888, 4.139, 15.288], [8.067, 3.7, 10.236], [10.231, 2.257, 12.398], [3.994, 3.782, 12.682], [2.096, 7.242, 5.579], [6.136, 8.044, 8.101], [7.091, 1.838, 5.847], [2.931, 4.407, 13.704], [9.135, 4.276, 7.196], [0.604, 6.722, 6.067], [6.324, 7.329, 6.637], [3.176, 3.6, 8.831], [4.07, 2.115, 12.353], [1.958, 1.255, 13.424], [7.261, 2.301, 9.923], [7.843, 4.937, 9.214], [9.776, 2.42, 5.701], [7.544, 8.048, 10.43], [1.646, 8.39, 9.491], [1.421, 3.504, 6.866], [3.222, 7.095, 7.902], [8.116, 0.697, 12.969], [3.409, 7.758, 6.424], [8.639, 8.682, 8.032], [6.918, 4.786, 12.89], [4.869, 7.239, 5.915], [3.776, 8.398, 10.979], [10.0, 7.893, 5.802], [8.78, 8.806, 6.383], [2.452, 0.169, 11.031], [7.026, 10.352, 9.238], [7.552, 3.831, 11.756], [0.062, 3.617, 11.45], [1.677, 5.821, 16.413], [1.588, 3.376, 10.93], [5.224, 0.85, 7.255], [3.758, 9.966, 8.941], [10.225, 4.999, 12.07], [3.908, 4.474, 11.195], [0.204, 5.249, 5.446], [0.657, 6.54, 7.684], [2.829, 9.364, 10.103], [5.748, 2.313, 6.734], [9.227, 0.612, 10.491], [1.726, 3.953, 18.028], [6.722, 2.16, 19.749], [8.369, 2.215, 23.453], [6.406, 7.442, 17.662], [7.765, 5.88, 18.002], [5.371, 3.79, 19.296], [5.194, 7.418, 19.353], [1.402, 9.173, 19.82], [4.225, 5.494, 19.307], [3.119, 5.719, 23.446], [10.459, 7.52, 19.336], [10.81, 2.218, 23.396], [4.106, 9.169, 19.63], [8.371, 5.713, 23.448], [3.112, 9.218, 23.45], [10.764, 7.47, 21.439], [9.515, 7.466, 23.025], [9.013, 7.57, 17.623], [6.928, 9.214, 21.925], [1.408, 2.134, 19.771], [9.516, 0.464, 23.028], [1.345, 5.861, 19.808], [8.041, 3.961, 21.636], [3.814, 0.318, 17.761], [9.112, 0.406, 17.706], [4.262, 0.466, 23.026], [5.514, 0.465, 21.441], [8.044, 0.462, 21.639], [2.67, 2.06, 18.022], [5.515, 7.464, 21.439], [4.262, 7.467, 23.022], [4.265, 3.967, 23.027], [10.446, 0.512, 19.313], [6.568, 0.502, 17.768], [9.42, 5.578, 19.131], [1.679, 5.719, 21.919], [7.842, 9.296, 17.906], [6.714, 5.852, 19.782], [6.929, 5.713, 21.924], [8.043, 7.466, 21.637], [5.514, 3.965, 21.442], [10.766, 0.466, 21.44], [10.077, 0.918, 15.019], [10.811, 5.718, 23.393], [10.562, 7.012, 16.066], [7.781, 9.523, 15.695], [1.291, 0.338, 17.853], [2.792, 7.47, 21.631], [2.794, 0.469, 21.634], [6.642, 9.169, 19.671], [6.928, 2.212, 21.926], [7.866, 2.108, 17.871], [1.676, 9.219, 21.92], [9.48, 2.499, 19.051], [5.24, 0.4, 19.306], [10.807, 9.219, 23.395], [1.679, 2.218, 21.922], [3.117, 2.218, 23.451], [4.147, 5.697, 15.983], [9.328, 9.238, 19.508], [9.061, 5.463, 16.27], [8.347, 2.876, 16.111], [5.553, 9.214, 23.393], [9.516, 3.963, 23.023], [5.559, 2.214, 23.399], [5.561, 5.718, 23.399], [8.364, 9.215, 23.458], [2.793, 3.968, 21.636], [4.136, 3.618, 17.584], [10.808, 4.08, 19.395], [10.765, 3.964, 21.437], [2.637, 9.166, 18.176], [4.774, 7.53, 16.325], [10.304, 10.051, 12.717], [3.18, 5.337, 17.549], [3.642, 7.371, 17.942], [10.583, -0.144, 16.458], [3.913, 7.211, 13.233], [10.246, 8.805, 15.249], [0.924, 6.687, 14.219], [4.151, 2.138, 19.558], [10.378, 6.646, 12.651], [1.952, 2.176, 16.06], [2.977, 8.038, 15.52], [6.646, 1.867, 12.332], [8.912, 9.682, 14.219], [6.896, 4.032, 17.918], [0.978, 7.962, 17.648], [2.775, 6.476, 14.626], [10.366, 3.815, 14.733], [9.626, 3.337, 10.132], [0.838, 2.16, 14.623]]}, "run_times": ["melt and quench of 2 cells with the learned potential PET-MAD, 64 runs (164 atoms): 2,127 to 5,883 s each on 4 vCPUs (AMD EPYC, Intel Xeon).", "r²SCAN relaxation, 125 runs (164 atoms): 100 to 627 s each on 16 vCPUs (AMD EPYC, Intel Xeon).", "HSE06 single point, 4 runs (164 atoms): 667 to 823 s each on 16 vCPUs (AMD EPYC, Intel Xeon)."]}